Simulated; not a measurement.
{"formula": "Ti2CuIn", "space_group": "I4/mmm", "property": "magnetic moments under pressure", "method": {"name": "r²SCAN, from cells of slightly less and more volume with the shape and atoms relaxed, at 0 K", "program": "dft", "known_error": "In our tests of r²SCAN on three strongly magnetic metals, the net moment's fall with pressure was within 12% of the measured one in two of them, but three times too small in YFe₂, and in 29 crystals whose d ln m/d ln V was 1 or more, another meta-GGA found no magnetic order in half, and typically differed by a factor of two in the rest."}, "notes": ["The remaining notes are on the crystal's structure and ground state.", "r²SCAN can give a metal moments that are too large, or that the real one lacks, and can choose the wrong order."], "structure": {"cell": {"a": 4.311, "c": 14.319}, "sites": [["Ti", "4c", 0, 0.5, 0], ["Ti", "4e", 0, 0, 0.1329], ["Cu", "4d", 0, 0.5, 0.25], ["In", "4e", 0, 0, 0.3602]], "relaxed_in": "r²SCAN", "starting_structure": "a calculated one from the Alexandria database"}, "values": {"log_moment_slope_with_log_volume": 1.44, "hydrostatic_bulk_modulus_GPa": 117}, "ground_state": {"method": "r²SCAN", "program": "dft", "energy_above_hull_meV_per_atom": 37, "magnetic_order": "antiferromagnetic"}, "notes_on_the_results": {"notes": ["With 2% less and more volume (steps of 0.02 in ln V), and the shape and atoms relaxed, in the same magnetic order, the pressure changes by +2.44 and −2.24 GPa, which is a bulk modulus of 117 GPa. Each 1% of volume changes a by 0.30% and c by 0.39%.", "The integral of the spin density's size, which is 0.40 μB per atom, changes by −2.84% when squeezed and by +2.90% when stretched, so d ln m/d ln V is 1.44."]}, "run_times": {"this_property": ["r²SCAN relaxation in a fixed cell, 5 runs (16 atoms, 324 k-points, spin-polarised): from 35 s (1 step) to 67 s (4 steps) on 16 vCPUs (Intel Xeon), summing to 4.5 min."]}}